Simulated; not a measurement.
{"material": "CoAl(110) on Al₂O₃(01−12) (corundum structure)", "family": "metal films on oxides and halides", "design": {"metal": "CoAl(110)", "substrate": "Al2O3(01-12)"}, "interface": "CoAl(110) on Al₂O₃(01−12) (corundum structure)", "metal_structure": "caesium chloride", "model": "A clean film on a clean face, at 0 K. It is strained to a common cell with at least six of its atoms to a layer, and never to a smaller one or a multiple of that, even where the two lattices match, so it usually meets the face at many different sites. The work of adhesion is the work to part them, or twice the metal's surface energy if that is less. The contact angle follows from it by the Young–Dupré equation.", "method": "r²SCAN+rVV10 with PAW at 450 eV, in the DFT code. The learned potential PET-MAD searched for the face's reconstruction and the film's placing, and DFT relaxed the lowest that it found, with the ceramic's lower half held and the film's outer layers rigid. There is no dipole correction. Each material's crystal and surface energy, and an insulator's band edges, were calculated once beforehand, and aren't among this design's timed runs.", "check_against_measurements": {"summary": "The work of adhesion was compared with published wetting, mostly read at second hand (Harding 1970, Ogino 1973, Li 1992, Gladkikh 2015, and others). Nearly all is of liquid drops, whose works were divided by 0.78, the median ratio of the liquids' measured tensions to the calculated surface energies. On 46 pairs, changes were 0.73 J/m² off, against 0.84 for predicting none, but changes of substrate alone were no better than predicting none, and Fe, Co and Ni on silica came out about 1 J/m² too low. So the least change is supported only for a change of metal. A single contact angle, fitted to all pairs, does better, at 0.60. Pairs that reacted in the laboratory were left out, though some are allowed here, such as Ti on MgO. The angle was not scored, and the height and the barrier are unchecked. Three pairs that were found later, on Y₂O₃ and BaTiO₃, were missed by 0.4 to 0.6 J/m², and leave those figures nearly as they are. Only 16 of the listed crystals were compared, so the rest are unchecked, as are films of Sb, Bi and compounds.", "properties": {"work of adhesion": {"bar": "missed, with an error in a change of 0.73 J/m² where at most 0.45 was allowed, and 73% of signs right where 80% were needed", "least_change_taken_as_resolved": "0.8 J/m²"}}, "failed": {"a work of adhesion's change between two substrates": "an error in a change of 0.68 J/m², against a bar of 0.45 and 0.60 for predicting no change"}}, "known_limit": "The work to part is the strained film's, while the metal's surface energy is the unstrained one. The contact angle, the cap on the work of adhesion and any interface energy therefore mix the two, and may be biased where the strain changes the film's area by over 5%, as it does in this cell. The size of that bias wasn't calculated.", "warnings": ["The film is perfectly ordered, and none of its elements is let gather at a face. Its contact angle is only formal."], "work_of_adhesion_J_per_m2": 1.4, "work_to_part_J_per_m2": 1.4, "work_to_part_before_sides_relax_J_per_m2": 2.1, "work_to_part_by_PET_MAD_J_per_m2": 1.05, "given_back_as_sides_relax_J_per_m2": {"film": 0.19, "ceramic": 0.51}, "contact_angle_degrees": 118, "metal_surface_energy_J_per_m2": 2.67, "ceramic_surface_energy_mean_of_both_faces_J_per_m2": 2.17, "first_layer_above_highest_ceramic_atom_angstrom": 1.96, "first_layer_to_nearest_ceramic_atom": {"Al–O": {"least_angstrom": 1.91, "mean_angstrom": 2.44, "film_atoms": 6, "film_atoms_near_the_least": 3, "near_means_within_angstrom": 0.35}, "Al–Al": {"least_angstrom": 2.62, "mean_angstrom": 2.78, "film_atoms": 6, "film_atoms_near_the_least": 6, "near_means_within_angstrom": 0.35}, "Co–O": {"least_angstrom": 2.03, "mean_angstrom": 2.58, "film_atoms": 6, "film_atoms_near_the_least": 3, "near_means_within_angstrom": 0.35}, "Co–Al": {"least_angstrom": 2.53, "mean_angstrom": 2.7, "film_atoms": 6, "film_atoms_near_the_least": 5, "near_means_within_angstrom": 0.35}}, "in_the_top_angstrom_of_a_cell_of_the_bare_face": "4 O and 2 Al", "area_angstrom2": 73.0, "film_principal_strains": [0.0492, 0.0328], "angle_as_laid_between_film_shortest_in_plane_bond_and_face_shortest_repeat_degrees": 19.8, "k_mesh": [5, 2, 1], "electron_barrier_with_HSE06_edges_eV": 3.92, "ceramic_HSE06_gap_on_its_mesh_eV": 8.16, "barrier_range_over_the_middle_atoms_eV": 0.32, "barrier_definition": "The bulk's HSE06 conduction edge, lined up on the electrostatic potential at the slab's middle atoms, less the slab's r²SCAN+rVV10 Fermi level. The range is the span of those atoms' line-ups. That span is between single sites of a thin, relaxed slab, and isn't the mean's error. In 173 test designs the innermost atoms alone moved the mean by at most about 0.25 eV.", "bulk_HSE06_and_r2SCAN_edges_seconds_on_16_CPUs": 27, "crystals": ["CoAl is indexed in Pm-3m, with a = 2.818 Å, as DFT relaxed it. It started from the Materials Project's entry mp-284, which PET-MAD relaxed first."], "structure_relaxed_by_PET_MAD": {"cell_angstrom": [[0.0, 5.12, 0.0], [-14.256, 0.0, 0.0], [0.0, 0.0, 27.945]], "elements": ["O", "O", "O", "O", "O", "O", "Al", "Al", "Al", "Al", "Al", "Al", "O", "O", "O", "O", "O", "O", "Al", "Al", "Al", "Al", "Al", "Al", "O", "O", "O", "O", "O", "O", "O", "O", "O", "O", "O", "O", "Al", "Al", "Al", "Al", "Al", "Al", "O", "O", "O", "O", "O", "O", "Al", "Al", "Al", "Al", "Al", "Al", "O", "O", "O", "O", "O", "O", "O", "O", "O", "O", "O", "O", "Al", "Al", "Al", "Al", "Al", "Al", "O", "O", "O", "O", "O", "O", "Al", "Al", "Al", "Al", "Al", "Al", "O", "O", "O", "O", "O", "O", "Al", "Al", "Al", "Al", "Al", "Al", "Co", "Co", "Co", "Co", "Co", "Co", "Al", "Al", "Al", "Al", "Al", "Al", "Co", "Co", "Co", "Co", "Co", "Co", "Al", "Al", "Al", "Al", "Al", "Al", "Co", "Co", "Co", "Co", "Co", "Co", "Al", "Al", "Al", "Al", "Al", "Al", "Co", "Co", "Co", "Co", "Co", "Co"], "positions_angstrom": [[-7.894, 4.013, 5.5], [-3.142, 4.013, 5.5], [-12.646, 4.013, 5.5], [-8.739, 1.453, 5.5], [-3.987, 1.453, 5.5], [-13.491, 1.453, 5.5], [-7.263, 0.559, 5.905], [-2.511, 0.559, 5.905], [-12.015, 0.559, 5.905], [-9.37, 3.12, 5.905], [-4.618, 3.12, 5.905], [-14.122, 3.12, 5.905], [-5.682, 4.595, 6.42], [-0.93, 4.595, 6.42], [-10.434, 4.595, 6.42], [-6.199, 2.035, 6.42], [-1.447, 2.035, 6.42], [-10.951, 2.035, 6.42], [-7.113, 3.477, 7.186], [-2.361, 3.477, 7.186], [-11.865, 3.477, 7.186], [-9.52, 0.916, 7.186], [-4.768, 0.916, 7.186], [-0.016, 0.916, 7.186], [-7.862, 0.176, 7.635], [-3.11, 0.176, 7.635], [-12.614, 0.176, 7.635], [-8.772, 2.736, 7.635], [-4.019, 2.736, 7.635], [-13.524, 2.736, 7.635], [-5.49, 1.002, 8.912], [-0.738, 1.002, 8.912], [-10.242, 1.002, 8.912], [-6.391, 3.562, 8.912], [-1.639, 3.562, 8.912], [-11.143, 3.562, 8.912], [-9.502, 2.791, 9.304], [-4.75, 2.791, 9.304], [-14.254, 2.791, 9.304], [-7.13, 0.23, 9.304], [-2.378, 0.23, 9.304], [-11.882, 0.23, 9.304], [-8.048, 1.672, 9.998], [-3.296, 1.672, 9.998], [-12.8, 1.672, 9.998], [-8.584, 4.233, 9.998], [-3.832, 4.233, 9.998], [-13.336, 4.233, 9.998], [-9.508, 0.544, 10.673], [-4.745, 0.557, 10.701], [-14.261, 0.563, 10.711], [-7.118, 3.105, 10.678], [-2.376, 3.122, 10.71], [-11.889, 3.121, 10.69], [-5.476, 2.347, 11.074], [-0.729, 2.354, 11.095], [-10.244, 2.339, 11.055], [-6.398, 4.895, 11.069], [-1.644, 4.916, 11.094], [-11.15, 4.909, 11.068], [-7.864, 3.144, 12.37], [-3.079, 3.208, 12.417], [-12.594, 3.221, 12.399], [-8.779, 0.61, 12.38], [-4.035, 0.641, 12.404], [-13.542, 0.653, 12.426], [-7.138, 4.956, 12.76], [-2.404, 4.998, 12.811], [-11.91, 4.996, 12.766], [-9.503, 2.385, 12.728], [-4.706, 2.442, 12.779], [0.015, 2.466, 12.806], [-5.704, 3.842, 13.518], [-0.946, 3.889, 13.575], [-10.416, 3.824, 13.487], [-6.224, 1.277, 13.496], [-1.437, 1.307, 13.608], [-10.917, 1.282, 13.497], [-7.159, 2.738, 14.13], [-2.387, 2.789, 14.306], [-11.805, 2.783, 14.205], [-9.486, 0.151, 14.154], [-4.821, 0.258, 14.236], [-14.227, 0.229, 14.24], [-7.957, 4.369, 14.466], [-3.24, 4.496, 14.554], [-12.607, 4.542, 14.559], [-8.675, 1.791, 14.577], [-3.981, 1.936, 14.506], [-13.448, 2.051, 14.506], [-10.828, 4.553, 16.582], [-22.647, 6.532, 16.427], [-13.308, 2.651, 16.355], [-17.84, 4.537, 16.442], [-15.578, 6.24, 16.608], [-20.225, 2.967, 16.643], [-13.252, 5.243, 16.57], [-10.906, 7.157, 16.616], [-15.525, 3.642, 16.66], [-20.204, 5.535, 16.633], [-17.93, 7.096, 16.517], [-22.566, 4.061, 16.441], [-11.992, 6.239, 18.483], [-9.579, 2.93, 18.445], [-14.35, 4.528, 18.522], [-19.085, 6.313, 18.507], [-16.737, 2.852, 18.498], [-21.47, 4.64, 18.49], [-11.991, 3.678, 18.497], [-9.565, 5.492, 18.472], [-14.332, 7.076, 18.506], [-19.073, 3.755, 18.536], [-16.754, 5.417, 18.514], [-21.492, 7.196, 18.51], [-10.782, 4.578, 20.453], [-22.662, 6.285, 20.453], [-13.158, 2.872, 20.453], [-17.91, 4.578, 20.453], [-15.534, 6.285, 20.453], [-20.286, 2.872, 20.453], [-13.158, 5.432, 20.453], [-10.782, 7.139, 20.453], [-15.534, 3.725, 20.453], [-20.286, 5.432, 20.453], [-17.91, 7.139, 20.453], [-22.662, 3.725, 20.453], [-11.97, 6.285, 22.445], [-9.594, 2.872, 22.445], [-14.346, 4.578, 22.445], [-19.098, 6.285, 22.445], [-16.722, 2.872, 22.445], [-21.474, 4.578, 22.445], [-11.97, 3.725, 22.445], [-9.593, 5.432, 22.445], [-14.346, 7.139, 22.445], [-19.098, 3.725, 22.445], [-16.722, 5.432, 22.445], [-21.474, 7.139, 22.445]]}, "structure_relaxed_by_DFT": {"cell_angstrom": [[0.0, 5.12, 0.0], [-14.256, 0.0, 0.0], [0.0, 0.0, 27.945]], "elements": ["O", "O", "O", "O", "O", "O", "Al", "Al", "Al", "Al", "Al", "Al", "O", "O", "O", "O", "O", "O", "Al", "Al", "Al", "Al", "Al", "Al", "O", "O", "O", "O", "O", "O", "O", "O", "O", "O", "O", "O", "Al", "Al", "Al", "Al", "Al", "Al", "O", "O", "O", "O", "O", "O", "Al", "Al", "Al", "Al", "Al", "Al", "O", "O", "O", "O", "O", "O", "O", "O", "O", "O", "O", "O", "Al", "Al", "Al", "Al", "Al", "Al", "O", "O", "O", "O", "O", "O", "Al", "Al", "Al", "Al", "Al", "Al", "O", "O", "O", "O", "O", "O", "Al", "Al", "Al", "Al", "Al", "Al", "Co", "Co", "Co", "Co", "Co", "Co", "Al", "Al", "Al", "Al", "Al", "Al", "Co", "Co", "Co", "Co", "Co", "Co", "Al", "Al", "Al", "Al", "Al", "Al", "Co", "Co", "Co", "Co", "Co", "Co", "Al", "Al", "Al", "Al", "Al", "Al", "Co", "Co", "Co", "Co", "Co", "Co"], "positions_angstrom": [[-7.894, 4.013, 5.5], [-3.142, 4.013, 5.5], [-12.646, 4.013, 5.5], [-8.739, 1.453, 5.5], [-3.987, 1.453, 5.5], [-13.491, 1.453, 5.5], [-7.263, 0.559, 5.905], [-2.511, 0.559, 5.905], [-12.015, 0.559, 5.905], [-9.37, 3.12, 5.905], [-4.618, 3.12, 5.905], [-14.122, 3.12, 5.905], [-5.682, 4.595, 6.42], [-0.93, 4.595, 6.42], [-10.434, 4.595, 6.42], [-6.199, 2.035, 6.42], [-1.447, 2.035, 6.42], [-10.951, 2.035, 6.42], [-7.113, 3.477, 7.186], [-2.361, 3.477, 7.186], [-11.865, 3.477, 7.186], [-9.52, 0.916, 7.186], [-4.768, 0.916, 7.186], [-0.016, 0.916, 7.186], [-7.862, 0.176, 7.635], [-3.11, 0.176, 7.635], [-12.614, 0.176, 7.635], [-8.772, 2.736, 7.635], [-4.019, 2.736, 7.635], [-13.524, 2.736, 7.635], [-5.49, 1.002, 8.912], [-0.738, 1.002, 8.912], [-10.242, 1.002, 8.912], [-6.391, 3.562, 8.912], [-1.639, 3.562, 8.912], [-11.143, 3.562, 8.912], [-9.502, 2.791, 9.304], [-4.75, 2.791, 9.304], [-14.254, 2.791, 9.304], [-7.13, 0.23, 9.304], [-2.378, 0.23, 9.304], [-11.882, 0.23, 9.304], [-8.048, 1.672, 9.998], [-3.296, 1.672, 9.998], [-12.8, 1.672, 9.998], [-8.584, 4.233, 9.998], [-3.832, 4.233, 9.998], [-13.336, 4.233, 9.998], [-9.509, 0.543, 10.672], [-4.747, 0.555, 10.701], [-14.262, 0.561, 10.707], [-7.12, 3.104, 10.678], [-2.377, 3.12, 10.708], [-11.889, 3.12, 10.69], [-5.481, 2.343, 11.067], [-0.73, 2.354, 11.082], [-10.244, 2.336, 11.048], [-6.398, 4.893, 11.061], [-1.646, 4.915, 11.082], [-11.151, 4.907, 11.062], [-7.87, 3.143, 12.364], [-3.089, 3.208, 12.401], [-12.598, 3.219, 12.389], [-8.776, 0.605, 12.369], [-4.04, 0.638, 12.396], [-13.543, 0.654, 12.409], [-7.132, 4.956, 12.754], [-2.409, 4.992, 12.798], [-11.917, 4.991, 12.763], [-9.508, 2.385, 12.722], [-4.71, 2.436, 12.772], [0.012, 2.464, 12.792], [-5.71, 3.845, 13.497], [-0.95, 3.887, 13.548], [-10.42, 3.826, 13.468], [-6.224, 1.281, 13.484], [-1.445, 1.309, 13.564], [-10.92, 1.283, 13.476], [-7.169, 2.741, 14.104], [-2.388, 2.786, 14.273], [-11.812, 2.782, 14.195], [-9.484, 0.152, 14.108], [-4.812, 0.262, 14.228], [-14.233, 0.234, 14.207], [-7.966, 4.374, 14.464], [-3.225, 4.501, 14.536], [-12.625, 4.552, 14.536], [-8.676, 1.788, 14.563], [-3.981, 1.946, 14.49], [-13.458, 2.05, 14.491], [-10.813, 4.535, 16.573], [-22.662, 6.549, 16.417], [-13.3, 2.613, 16.342], [-17.834, 4.525, 16.427], [-15.568, 6.232, 16.596], [-20.222, 2.949, 16.631], [-13.242, 5.202, 16.532], [-10.895, 7.145, 16.607], [-15.506, 3.635, 16.64], [-20.202, 5.518, 16.622], [-17.923, 7.081, 16.495], [-22.543, 4.052, 16.45], [-11.999, 6.221, 18.455], [-9.576, 2.932, 18.427], [-14.345, 4.522, 18.504], [-19.077, 6.313, 18.488], [-16.736, 2.849, 18.472], [-21.466, 4.638, 18.483], [-11.985, 3.665, 18.478], [-9.562, 5.489, 18.457], [-14.328, 7.072, 18.488], [-19.075, 3.751, 18.518], [-16.753, 5.417, 18.49], [-21.496, 7.198, 18.488], [-10.781, 4.578, 20.425], [-22.661, 6.285, 20.425], [-13.157, 2.871, 20.425], [-17.909, 4.578, 20.425], [-15.533, 6.285, 20.425], [-20.285, 2.871, 20.425], [-13.157, 5.432, 20.425], [-10.781, 7.138, 20.425], [-15.533, 3.725, 20.425], [-20.285, 5.432, 20.425], [-17.909, 7.138, 20.425], [-22.661, 3.725, 20.425], [-11.969, 6.285, 22.417], [-9.593, 2.871, 22.417], [-14.345, 4.578, 22.417], [-19.097, 6.285, 22.417], [-16.721, 2.871, 22.417], [-21.473, 4.578, 22.417], [-11.969, 3.725, 22.417], [-9.593, 5.431, 22.417], [-14.345, 7.138, 22.417], [-19.097, 3.725, 22.417], [-16.721, 5.431, 22.417], [-21.473, 7.138, 22.417]]}, "run_times": ["search of a film's placings with PET-MAD (138 atoms): 90 s on 16 vCPUs (AMD EPYC).", "r²SCAN+rVV10 relaxation of a slab, 5 runs (48 to 138 atoms): 27 to 398 s each on 16 vCPUs (AMD EPYC, Intel Xeon).", "r²SCAN+rVV10 levels of a slab (138 atoms): 66 s on 16 vCPUs (AMD EPYC)."]}